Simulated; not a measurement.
{"formula": "KCaNdCl6", "space_group": "P-31c", "property": "refractive index and optical absorption", "method": {"name": "r²SCAN+rVV10 by independent particles, moved to HSE06's gap, without excitons, local fields, phonons or spin–orbit coupling", "program": "our DFT code", "known_error": "We have no test with 4f electrons held in the core, and in our tests on 54 other crystals with direct gaps over 1.2 eV, it missed the refractive index measured below the gap by 3% on average."}, "notes": ["The 4f electrons of Nd are held in the core, so every transition from or to them is missing, and the real crystal can absorb light below these onsets.", "The onsets rest on HSE06's gap, which is too narrow in such halides, and leave out excitons, which lower a real edge and so take back part of that error. In our tests on five, that gap lay from 1.5 eV under the measured edge of absorption to 0.3 above it.", "Coordinates of k are in the reciprocal axes of the conventional cell.", "The remaining notes are on the crystal's structure and ground state.", "Nd is calculated as trivalent, with its 4f electrons held in the core, so their moment and levels are left out. Its PAW file is pslibrary's, regenerated with an added f projector that was set by agreement with VASP.", "The gap in r²SCAN+rVV10 is usually too narrow, but the 4f levels that are left out, above all Pr's and Tb's, can really lie inside a wide gap, and make the real one narrower still."], "structure": {"cell": {"a": 7.155, "c": 12.767}, "sites": [["K", "2b", 0, 0, 0], ["Ca", "2c", "1/3", "2/3", 0.25], ["Nd", "2d", "2/3", "1/3", 0.25], ["Cl", "12i", -0.0017, 0.3651, 0.6312]], "relaxed_in": "r²SCAN+rVV10", "starting_structure": "a calculated one from the Alexandria database"}, "values": {"refractive_index_at_long_wavelengths": 1.65, "electronic_permittivity": 2.71, "refractive_index_at_589_nm": 1.67, "refractive_index_at_589_nm_by_polarisation": {"across c": 1.68, "along c": 1.65}, "birefringence_at_long_wavelengths": 0.022, "birefringence_at_589_nm": 0.024, "abbe_number": 42, "onset_of_direct_absorption_at_1_per_μm_eV": 6.52, "onset_above_band_gap_eV": 0.1, "onset_of_direct_absorption_at_10_per_μm_eV": 6.63, "direct_absorption_at_589_nm_per_μm": 0, "efficiency_of_an_ideal_solar_cell_0.5_μm_thick_by_direct_absorption_percent": 0.0}, "ground_state": {"method": "r²SCAN+rVV10", "program": "our DFT code", "energy_above_hull_meV_per_atom": 60, "magnetic_order_without_4f_moments": "none"}, "notes_on_the_results": {"notes": ["Every transition is moved up by 0.90 eV, which makes the least direct gap 6.50 eV, as in HSE06. The band gap in HSE06 is 6.42 eV, and without phonons nothing is absorbed between the two.", "The transition across r²SCAN+rVV10's least direct gap, at a point near k = (0.44, 0, 0), is weak: its Kane energy 2|p|²/m is 0.03 eV, as a mean over polarisations (0.00 across c and 0.08 along c). The first transition at that point whose mean Kane energy is 1 eV or more lies 0.50 eV higher.", "The polarisations' onsets lie close together: their spread, from where one reaches 1 per μm to where all do, is 0.04 eV.", "Up to 14 eV, the mean ε₂, smoothed by 0.1 eV, has peaks of 3.7 at 7.1 eV, 4.9 at 9.2 eV and 3.8 at 9.9 eV."]}, "run_times": {"this_property": ["Our DFT code, HSE06 single point with band energies (18 atoms, 12 k-points, bands at 4 k-points): 2.3 min on 16 vCPUs (Intel Xeon).", "Our DFT code, r²SCAN+rVV10 single point with independent-particle optics (18 atoms, 48 k-points, 199 bands, k·p interpolation between the k-points): 2.6 min on 4 vCPUs (Intel Xeon).", "Our DFT code, r²SCAN+rVV10 single point with independent-particle optics (18 atoms, 48 k-points, 1 k-point for the optics, 81 empty bands): 65 s on 4 vCPUs (Intel Xeon).", "Together these used 51 vCPU-minutes."]}}